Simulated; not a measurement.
{"formula": "BaAg4", "space_group": "Fmmm", "property": "Bader charges", "method": {"name": "r²SCAN, with Bader's analysis of the density", "program": "our DFT code", "known_error": "In our tests on over 100 crystals, our DFT code's and VASP's mean charges of an element differed by 0.01 e in the median, and by about 0.3 e at most, in perchlorates, where our DFT code's match a calculation with all the electrons."}, "notes": ["Sites are numbered by element in the order of the structure's list, and are given only where an element's atoms differ by 0.05 e or more.", "A Bader charge is not an oxidation state: in a salt it's usually smaller, and in an alloy it also counts how the atoms share the space.", "Our own script averages the atoms' charges, and gives any maximum of the density on a bond between two like atoms of a non-metal or metalloid to those atoms.", "Electrons between the atoms, as in an electride, count as an atom's unless the density has a maximum there."], "caution": "The crystal's structure or ground state is in some doubt; see the notes after the results.", "structure": {"cell": {"a": 6.662, "b": 6.685, "c": 11.208}, "sites": [["Ba", "4a", 0, 0, 0], ["Ag", "8f", 0.25, 0.25, 0.25], ["Ag", "8i", 0, 0, 0.3791]], "relaxed_in": "r²SCAN", "starting_structure": "a calculated one from the Alexandria database"}, "values": {"mean_charges_e": {"Ba": 1.33, "Ag": -0.33}, "charges_of_unlike_sites_e": {"Ag1": -0.28, "Ag2": -0.39}, "mean_basin_volumes_Å3": {"Ba": 28.1, "Ag": 24.2}}, "ground_state": {"method": "r²SCAN", "program": "our DFT code", "energy_above_hull_meV_per_atom": 34, "magnetic_order": "none"}, "notes_on_the_results": {"notes": ["The remaining notes are on the crystal's structure and ground state.", "The crystal's relaxation moved far from the starting structure.", "The crystal's structure is within 0.1 Å of space group I4/mmm.", "The crystal's relaxation began in space group C2/m with 5 atoms in the primitive cell, and ended within 0.03 Å of the higher symmetry of space group Fmmm."]}, "run_times": {"this_property": ["Our DFT code, r²SCAN single point with Bader charges (5 atoms, 768 k-points): 32 s on 4 vCPUs (AMD EPYC)."]}}